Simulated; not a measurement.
{"series": "Ru(acac)(CO)* (acac is acetylacetonate, C5H7O2), on the clean faces of conductors", "what_changes": "the face", "about": "These values are gathered from the members' own records, and the series may have further members that aren't given here. A pair of members is compared in the methods that have both. The methods disagree on it if two put it in opposite orders, each by more than any stated margin, and it's otherwise too close to tell if one is within that margin. Signs are counted likewise. A percentage is null where the mean size is within the margin. Agreement between methods doesn't show that they're right.", "quantities": [{"quantity": "the energy of Ru(solid) + 6 CH4(g) + 3 H2O(g) → Ru(acac)(CO)* + 11.5 H2(g), in eV", "methods_and_checks": ["Plane-wave PAW DFT. rev-vdW-DF2 made the structures and vibrations, from starts that learned potentials proposed, and r²SCAN+rVV10, optB88-vdW and RPBE are single points on those structures. optB88-vdW is close kin to rev-vdW-DF2, so their agreement shows little, and RPBE has no dispersion, so it binds large fragments too weakly. A star marks what is adsorbed. Each fragment is alone in its cell on a clean face, where a film that grows is crowded and rough. Energies are electronic, with no zero-point energy unless they say so. Against 9 binding energies of H, O and small molecules on Ru, Rh and Ir, derived from measurements, the mean absolute error was 0.33 eV (29% of the mean size) in rev-vdW-DF2, 0.49 (43%) in r²SCAN+rVV10, 0.33 (29%) in optB88-vdW and 0.29 (25%) in RPBE. In rev-vdW-DF2, all of them were too strong. RPBE's error is mostly that of NH₃ and two alkanes, which it binds too weakly or not at all. In rev-vdW-DF2, 7 differences between them of over 0.2 eV (0.61 on average) were 25% off, and 100% had the right sign. So rev-vdW-DF2 missed our pass mark (0.2 eV and 25%, with differences under 50% off and 85% right in sign). Trends between faces are barely tested. No measured case had a halogen, a precursor or a large ligand, or was on Mo or a compound. In all 26 whole reactions that were checked against tabulated enthalpies (of metal halides, carbonyls and RuO₄), all four methods put the way from the gaseous precursor to the film too far uphill, by a mean 1.6 to 1.9 eV a molecule (47% to 57% of the mean size). Their spread doesn't show this error, and how it's shared among the steps is unknown."], "members": [{"member": "CsCl-type RuSi(110)", "rev-vdW-DF2": 6.16, "r²SCAN+rVV10": 6.82, "optB88-vdW": 5.84, "RPBE": 8.63}, {"member": "Ru(0001)", "rev-vdW-DF2": 5.67, "r²SCAN+rVV10": 6.25, "optB88-vdW": 5.32, "RPBE": 7.87}, {"member": "Ru(10-11)", "rev-vdW-DF2": 4.56, "r²SCAN+rVV10": 4.97, "optB88-vdW": 4.46, "RPBE": 7.62}, {"member": "Ru(10-15)", "rev-vdW-DF2": 4.12, "r²SCAN+rVV10": 4.59, "optB88-vdW": 3.92, "RPBE": 6.88}, {"member": "RuAl(100)", "rev-vdW-DF2": 4.42, "r²SCAN+rVV10": 5.35, "optB88-vdW": 3.94, "RPBE": 6.62}, {"member": "RuAl(110)", "rev-vdW-DF2": 5.46, "r²SCAN+rVV10": 6.07, "optB88-vdW": 5.27, "RPBE": 8.34}], "agreement": {"margin": 0.05, "all methods but RPBE": {"on_each_member's_sign": {"agree": 6, "disagree": 0}, "on_each_pair's_order": {"agree": 12, "disagree": 1, "too_close_to_tell": 2}}, "all methods": {"on_each_member's_sign": {"agree": 6, "disagree": 0}, "on_each_pair's_order": {"agree": 12, "disagree": 3}}, "r²SCAN+rVV10 against rev-vdW-DF2": {"on_each_member's_sign": {"agree": 6, "disagree": 0}, "on_each_pair's_order": {"agree": 14, "disagree": 1}, "mean_difference": 0.61, "mean_absolute_difference_as_percent_of_the_mean_size": 12.0, "mean_absolute_difference_in_changes_between_members_as_percent_of_their_mean_size": 21.5}, "optB88-vdW against rev-vdW-DF2": {"on_each_member's_sign": {"agree": 6, "disagree": 0}, "on_each_pair's_order": {"agree": 13, "disagree": 0, "too_close_to_tell": 2}, "mean_difference": -0.273, "mean_absolute_difference_as_percent_of_the_mean_size": 5.4, "mean_absolute_difference_in_changes_between_members_as_percent_of_their_mean_size": 16.8}, "RPBE against rev-vdW-DF2": {"on_each_member's_sign": {"agree": 6, "disagree": 0}, "on_each_pair's_order": {"agree": 13, "disagree": 2}, "mean_difference": 2.6, "mean_absolute_difference_as_percent_of_the_mean_size": 51.2, "mean_absolute_difference_in_changes_between_members_as_percent_of_their_mean_size": 44.6}}}]}